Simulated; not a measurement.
{"formula": "K2CuNbS4", "space_group": "Fddd", "property": "the gap, split-off energies, and Rashba and valley splittings of an insulator", "method": {"name": "a study of the band edges with spin–orbit coupling, starting from the crystal as relaxed in r²SCAN+rVV10", "program": "dft", "settings": {"functional": "r2SCAN"}, "run_in": "r²SCAN with spin–orbit coupling", "as_run": ["The DFT code calculated the crystal again in r²SCAN with spin–orbit coupling, self-consistently and with no atom moved."], "in_general": "The DFT code finds the band edges self-consistently with spin–orbit coupling, on the ground state's structure. A Rashba or other linear coefficient is half the slope at which the spins' branches part, from where time reversal joins them. In r²SCAN, split-off energies lie typically 5% under the measurements in Carrier and Wei (arXiv:cond-mat/0403409). One giant Rashba splitting matches Sakano's photoemission (arXiv:1205.3005). The gaps are too narrow. The DFT code gives the levels and spins. Our own scripts take their differences and slopes, and take the crystal field out of a split-off energy by Hopfield's model."}, "notes": ["The DFT code calculated the crystal again in r²SCAN with spin–orbit coupling, self-consistently and with no atom moved.", "The crystal has an inversion, which with time reversal keeps every level twofold, so no band's spins are split."], "values": {"band_gap_with_spin–orbit_coupling_in_r²SCAN_in_eV": 2.2, "split-off_energy_of_the_valence_edge_in_r²SCAN_in_eV": null, "spin_splitting_at_the_valence_edge_in_r²SCAN_in_meV": 0, "linear_coefficient_of_the_valence_edge's_spin_splitting_in_r²SCAN_in_eV_Å": 0, "share_of_Rashba's_pattern_in_the_valence_edge's_spins_in_r²SCAN_in_%": 0, "share_of_the_valence_edge's_spins_on_one_axis_in_r²SCAN_in_%": null, "overall_share_of_the_valence_edge's_spins_on_one_axis_in_r²SCAN_in_%": null, "split-off_energy_of_the_conduction_edge_in_r²SCAN_in_eV": null, "spin_splitting_at_the_conduction_edge_in_r²SCAN_in_meV": 0, "linear_coefficient_of_the_conduction_edge's_spin_splitting_in_r²SCAN_in_eV_Å": 0, "share_of_Rashba's_pattern_in_the_conduction_edge's_spins_in_r²SCAN_in_%": 0, "share_of_the_conduction_edge's_spins_on_one_axis_in_r²SCAN_in_%": null, "overall_share_of_the_conduction_edge's_spins_on_one_axis_in_r²SCAN_in_%": null, "valley_splitting_of_the_valence_edge_in_r²SCAN_in_meV": 0}, "structure": {"origin_choice": 2, "cell": {"a": 5.525, "b": 12.969, "c": 22.868}, "sites": [["K", "16g", 0.125, 0.125, 0.446], ["Cu", "8a", 0.125, 0.125, 0.125], ["Nb", "8b", 0.125, 0.125, 0.625], ["S", "32h", 0.1196, 0.2732, 0.9313]], "relaxed_in": "r²SCAN+rVV10", "starting_structure": "a measured one from the Crystallography Open Database"}, "notes_on_the_results": {"notes": ["Band gap with the coupling: 2.20 eV, indirect, from a point near k = (0.48, 0.02, 0.19) to a point near k = (0, 0, 0.67), against 2.21 eV without it. Here k is in the reciprocal axes of the conventional cell.", "Without the coupling, neither edge is a threefold level that lies clear of the other bands, so no split-off energy is given."]}, "run_times": {"this_calculation": ["r²SCAN single point (16 atoms, 20 k-points): 14 s on 4 vCPUs (Intel Xeon).", "r²SCAN single point (16 atoms, 160 k-points): 7 s on 16 vCPUs (AMD EPYC).", "r²SCAN single point with band energies (16 atoms, 20 k-points, bands at 44 k-points): 7 s on 16 vCPUs (AMD EPYC).", "r²SCAN single point with band energies, 2 runs (16 atoms, 20 k-points): 8 s (bands at 7 k-points) and 12 s (bands at 27 k-points) on 4 vCPUs (Intel Xeon).", "r²SCAN+SOC single point with band energies (16 atoms, 20 k-points, with a search for the band edges over many further k-points): 21 s on 16 vCPUs (Intel Xeon).", "Together these used 12 vCPU-minutes."]}}